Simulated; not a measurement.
{"series": "Responses to fields and strains: GaN with 8 Sc on cation sites, in a cell of 48 formula units, as a film", "what_changes": "the strain", "about": "These values are gathered from the members' own records, and the series may have further members that aren't given here. A pair of members is compared in the methods that have both. The methods disagree on it if two put it in opposite orders, each by more than any stated margin, and it's otherwise too close to tell if one is within that margin. Signs are counted likewise. A percentage is null where the mean size is within the margin. Agreement between methods doesn't show that they're right.", "quantities": [{"quantity": "the wurtzite phase's static permittivity along c", "methods_and_checks": ["DFT, for one domain at 0 K, from structures that the learned potential PET-MAD proposed. Each functional has its own relaxations. Against measurements, the static permittivity of stress-free cells in r²SCAN+rVV10 had errors of +0 to +1% (2 values) in GaN."], "members": [{"member": "-3%", "r²SCAN+rVV10": 10.9, "r²SCAN": 11.0, "PBEsol": 11.52, "LDA": 11.12}, {"member": "-2%", "r²SCAN+rVV10": 11.12, "r²SCAN": 11.22, "PBEsol": 11.74, "LDA": 11.33}, {"member": "-1%", "r²SCAN+rVV10": 11.38, "r²SCAN": 11.48, "PBEsol": 12.03, "LDA": 11.61}, {"member": "0%", "r²SCAN+rVV10": 11.7, "r²SCAN": 11.78, "PBEsol": 12.37, "LDA": 11.94}, {"member": "1%", "r²SCAN+rVV10": 12.07, "r²SCAN": 12.14, "PBEsol": 12.78, "LDA": 12.35}, {"member": "2%", "r²SCAN+rVV10": 12.49, "r²SCAN": 12.54, "PBEsol": 13.24, "LDA": 12.81}, {"member": "3%", "r²SCAN+rVV10": 12.96, "r²SCAN": 12.97, "PBEsol": 13.76, "LDA": 13.34}], "agreement": {"margin": 0.05, "all methods": {"on_each_member's_sign": {"agree": 7, "disagree": 0}, "on_each_pair's_order": {"agree": 21, "disagree": 0}}, "r²SCAN against r²SCAN+rVV10": {"on_each_member's_sign": {"agree": 7, "disagree": 0}, "on_each_pair's_order": {"agree": 21, "disagree": 0}, "mean_difference": 0.0729, "mean_absolute_difference_as_percent_of_the_mean_size": 0.6, "mean_absolute_difference_in_changes_between_members_as_percent_of_their_mean_size": 4.2}, "PBEsol against r²SCAN+rVV10": {"on_each_member's_sign": {"agree": 7, "disagree": 0}, "on_each_pair's_order": {"agree": 21, "disagree": 0}, "mean_difference": 0.689, "mean_absolute_difference_as_percent_of_the_mean_size": 5.8, "mean_absolute_difference_in_changes_between_members_as_percent_of_their_mean_size": 8.9}, "LDA against r²SCAN+rVV10": {"on_each_member's_sign": {"agree": 7, "disagree": 0}, "on_each_pair's_order": {"agree": 21, "disagree": 0}, "mean_difference": 0.269, "mean_absolute_difference_as_percent_of_the_mean_size": 2.3, "mean_absolute_difference_in_changes_between_members_as_percent_of_their_mean_size": 7.9}}}, {"quantity": "the wurtzite phase's e33, in C/m²", "methods_and_checks": ["DFT, for one domain at 0 K, from structures that the learned potential PET-MAD proposed. Each functional has its own relaxations. This quantity wasn't checked against measurements in GaN."], "members": [{"member": "-3%", "r²SCAN+rVV10": 0.57, "r²SCAN": 0.51, "PBEsol": 0.52, "LDA": 0.59}, {"member": "-2%", "r²SCAN+rVV10": 0.77, "r²SCAN": 0.71, "PBEsol": 0.72, "LDA": 0.79}, {"member": "-1%", "r²SCAN+rVV10": 0.98, "r²SCAN": 0.92, "PBEsol": 0.94, "LDA": 1.01}, {"member": "0%", "r²SCAN+rVV10": 1.21, "r²SCAN": 1.13, "PBEsol": 1.16, "LDA": 1.24}, {"member": "1%", "r²SCAN+rVV10": 1.44, "r²SCAN": 1.36, "PBEsol": 1.4, "LDA": 1.49}, {"member": "2%", "r²SCAN+rVV10": 1.68, "r²SCAN": 1.59, "PBEsol": 1.64, "LDA": 1.74}, {"member": "3%", "r²SCAN+rVV10": 1.91, "r²SCAN": 1.82, "PBEsol": 1.88, "LDA": 1.99}], "agreement": {"margin": 0.015, "all methods": {"on_each_member's_sign": {"agree": 7, "disagree": 0}, "on_each_pair's_order": {"agree": 21, "disagree": 0}}, "r²SCAN against r²SCAN+rVV10": {"on_each_member's_sign": {"agree": 7, "disagree": 0}, "on_each_pair's_order": {"agree": 21, "disagree": 0}, "mean_difference": -0.0743, "mean_absolute_difference_as_percent_of_the_mean_size": 6.1, "mean_absolute_difference_in_changes_between_members_as_percent_of_their_mean_size": 2.7}, "PBEsol against r²SCAN+rVV10": {"on_each_member's_sign": {"agree": 7, "disagree": 0}, "on_each_pair's_order": {"agree": 21, "disagree": 0}, "mean_difference": -0.0429, "mean_absolute_difference_as_percent_of_the_mean_size": 3.5, "mean_absolute_difference_in_changes_between_members_as_percent_of_their_mean_size": 1.4}, "LDA against r²SCAN+rVV10": {"on_each_member's_sign": {"agree": 7, "disagree": 0}, "on_each_pair's_order": {"agree": 21, "disagree": 0}, "mean_difference": 0.0414, "mean_absolute_difference_as_percent_of_the_mean_size": 3.4, "mean_absolute_difference_in_changes_between_members_as_percent_of_their_mean_size": 4.4}}}, {"quantity": "the wurtzite phase's d33 with its plane clamped, in pm/V", "methods_and_checks": ["DFT, for one domain at 0 K, from structures that the learned potential PET-MAD proposed. Each functional has its own relaxations. This quantity wasn't checked against measurements in GaN."], "members": [{"member": "-3%", "r²SCAN+rVV10": 1.49, "r²SCAN": 1.35, "PBEsol": 1.44, "LDA": 1.52}, {"member": "-2%", "r²SCAN+rVV10": 2.16, "r²SCAN": 2.0, "PBEsol": 2.13, "LDA": 2.2}, {"member": "-1%", "r²SCAN+rVV10": 2.95, "r²SCAN": 2.77, "PBEsol": 2.96, "LDA": 3.01}, {"member": "0%", "r²SCAN+rVV10": 3.89, "r²SCAN": 3.67, "PBEsol": 3.94, "LDA": 3.98}, {"member": "1%", "r²SCAN+rVV10": 4.99, "r²SCAN": 4.72, "PBEsol": 5.1, "LDA": 5.14}, {"member": "2%", "r²SCAN+rVV10": 6.26, "r²SCAN": 5.94, "PBEsol": 6.46, "LDA": 6.49}, {"member": "3%", "r²SCAN+rVV10": 7.7, "r²SCAN": 7.31, "PBEsol": 8.04, "LDA": 8.04}], "agreement": {"margin": 0.05, "all methods": {"on_each_member's_sign": {"agree": 7, "disagree": 0}, "on_each_pair's_order": {"agree": 21, "disagree": 0}}, "r²SCAN against r²SCAN+rVV10": {"on_each_member's_sign": {"agree": 7, "disagree": 0}, "on_each_pair's_order": {"agree": 21, "disagree": 0}, "mean_difference": -0.24, "mean_absolute_difference_as_percent_of_the_mean_size": 5.7, "mean_absolute_difference_in_changes_between_members_as_percent_of_their_mean_size": 4.0}, "PBEsol against r²SCAN+rVV10": {"on_each_member's_sign": {"agree": 7, "disagree": 0}, "on_each_pair's_order": {"agree": 21, "disagree": 0}, "mean_difference": 0.09, "mean_absolute_difference_as_percent_of_the_mean_size": 2.7, "mean_absolute_difference_in_changes_between_members_as_percent_of_their_mean_size": 6.0}, "LDA against r²SCAN+rVV10": {"on_each_member's_sign": {"agree": 7, "disagree": 0}, "on_each_pair's_order": {"agree": 21, "disagree": 0}, "mean_difference": 0.134, "mean_absolute_difference_as_percent_of_the_mean_size": 3.2, "mean_absolute_difference_in_changes_between_members_as_percent_of_their_mean_size": 4.8}}}, {"quantity": "the wurtzite phase's thickness coupling kt², in %", "methods_and_checks": ["DFT, for one domain at 0 K, from structures that the learned potential PET-MAD proposed. Each functional has its own relaxations. This quantity wasn't checked against measurements in GaN."], "members": [{"member": "-3%", "r²SCAN+rVV10": 0.9, "r²SCAN": 0.7, "PBEsol": 0.7, "LDA": 0.9}, {"member": "-2%", "r²SCAN+rVV10": 1.7, "r²SCAN": 1.4, "PBEsol": 1.5, "LDA": 1.7}, {"member": "-1%", "r²SCAN+rVV10": 2.8, "r²SCAN": 2.4, "PBEsol": 2.5, "LDA": 2.9}, {"member": "0%", "r²SCAN+rVV10": 4.3, "r²SCAN": 3.8, "PBEsol": 4.0, "LDA": 4.5}, {"member": "1%", "r²SCAN+rVV10": 6.3, "r²SCAN": 5.6, "PBEsol": 5.9, "LDA": 6.5}, {"member": "2%", "r²SCAN+rVV10": 8.7, "r²SCAN": 7.8, "PBEsol": 8.3, "LDA": 9.0}, {"member": "3%", "r²SCAN+rVV10": 11.4, "r²SCAN": 10.4, "PBEsol": 11.1, "LDA": 11.9}], "agreement": {"margin": 0.15, "all methods": {"on_each_member's_sign": {"agree": 7, "disagree": 0}, "on_each_pair's_order": {"agree": 21, "disagree": 0}}, "r²SCAN against r²SCAN+rVV10": {"on_each_member's_sign": {"agree": 7, "disagree": 0}, "on_each_pair's_order": {"agree": 21, "disagree": 0}, "mean_difference": -0.571, "mean_absolute_difference_as_percent_of_the_mean_size": 11.1, "mean_absolute_difference_in_changes_between_members_as_percent_of_their_mean_size": 8.0}, "PBEsol against r²SCAN+rVV10": {"on_each_member's_sign": {"agree": 7, "disagree": 0}, "on_each_pair's_order": {"agree": 21, "disagree": 0}, "mean_difference": -0.3, "mean_absolute_difference_as_percent_of_the_mean_size": 5.8, "mean_absolute_difference_in_changes_between_members_as_percent_of_their_mean_size": 2.0}, "LDA against r²SCAN+rVV10": {"on_each_member's_sign": {"agree": 7, "disagree": 0}, "on_each_pair's_order": {"agree": 21, "disagree": 0}, "mean_difference": 0.186, "mean_absolute_difference_as_percent_of_the_mean_size": 3.6, "mean_absolute_difference_in_changes_between_members_as_percent_of_their_mean_size": 4.5}}}, {"quantity": "the wurtzite phase's C33, in GPa", "methods_and_checks": ["DFT, for one domain at 0 K, from structures that the learned potential PET-MAD proposed. Each functional has its own relaxations. Against measurements, the stiffness of stress-free cells in r²SCAN+rVV10 had errors of −2 to +5% (5 values) in GaN."], "members": [{"member": "-3%", "r²SCAN+rVV10": 382.0, "r²SCAN": 378.0, "PBEsol": 363.0, "LDA": 386.0}, {"member": "-2%", "r²SCAN+rVV10": 357.0, "r²SCAN": 354.0, "PBEsol": 339.0, "LDA": 361.0}, {"member": "-1%", "r²SCAN+rVV10": 333.0, "r²SCAN": 331.0, "PBEsol": 316.0, "LDA": 336.0}, {"member": "0%", "r²SCAN+rVV10": 310.0, "r²SCAN": 309.0, "PBEsol": 294.0, "LDA": 312.0}, {"member": "1%", "r²SCAN+rVV10": 288.0, "r²SCAN": 288.0, "PBEsol": 274.0, "LDA": 289.0}, {"member": "2%", "r²SCAN+rVV10": 268.0, "r²SCAN": 268.0, "PBEsol": 253.0, "LDA": 268.0}, {"member": "3%", "r²SCAN+rVV10": 248.0, "r²SCAN": 249.0, "PBEsol": 234.0, "LDA": 248.0}], "agreement": {"margin": 1.5, "all methods": {"on_each_member's_sign": {"agree": 7, "disagree": 0}, "on_each_pair's_order": {"agree": 21, "disagree": 0}}, "r²SCAN against r²SCAN+rVV10": {"on_each_member's_sign": {"agree": 7, "disagree": 0}, "on_each_pair's_order": {"agree": 21, "disagree": 0}, "mean_difference": -1.29, "mean_absolute_difference_as_percent_of_the_mean_size": 0.5, "mean_absolute_difference_in_changes_between_members_as_percent_of_their_mean_size": 3.7}, "PBEsol against r²SCAN+rVV10": {"on_each_member's_sign": {"agree": 7, "disagree": 0}, "on_each_pair's_order": {"agree": 21, "disagree": 0}, "mean_difference": -16.1, "mean_absolute_difference_as_percent_of_the_mean_size": 5.2, "mean_absolute_difference_in_changes_between_members_as_percent_of_their_mean_size": 4.0}, "LDA against r²SCAN+rVV10": {"on_each_member's_sign": {"agree": 7, "disagree": 0}, "on_each_pair's_order": {"agree": 21, "disagree": 0}, "mean_difference": 2.0, "mean_absolute_difference_as_percent_of_the_mean_size": 0.6, "mean_absolute_difference_in_changes_between_members_as_percent_of_their_mean_size": 3.5}}}]}